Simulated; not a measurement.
{"formula": "Ti3Co5P4", "space_group": "Pm", "property": "orbital make-up of the electronic states", "method": {"name": "r²SCAN, with Löwdin's projections of the states", "program": "our DFT code", "known_error": "In our tests on 61 crystals, our DFT code and VASP agreed within 0.05 eV on a centre and 1 point on a share nine times in ten, but another choice of orbitals often changes a share by 10 to 60% of itself, and typically moves a centre by 0.1 eV, or by 0.3 for an early metal's d and 0.7 for a metal's p."}, "notes": ["Our DFT code projects the states on free atoms' orbitals, made orthogonal by Löwdin's method, and our own script averages over energy, so counts and shares are approximate.", "A shell's centre is the mean energy of the middle 80% of its filled states, over all its element's atoms, and its marks are the means around their 10% and 90% points. Its count includes its share of the bonds, so a formally empty shell has one too.", "Energies are from the Fermi level, and states are counted down to −12 eV, or −17 for Ti 3d and P 3p. A shell may have gaps between its marks, so its centre is a mean and needn't be a level. Weight in a distant band can pull a mark far out, and the centre too.", "Densities of states are of both spins, and are converged to about 5%, except beside narrow peaks and in dips. Those at the Fermi level are averaged over about 0.1 eV, so beside a steep edge they take in its tail.", "The rest of the states lies in shells that aren't named, such as most elements' outer s, or in no orbital, as between the atoms. Most metals' empty p shells aren't projected on, so their neighbours' counts and shares take in part of that weight.", "The remaining notes are on the crystal's structure and ground state.", "r²SCAN puts the magnetic metals Cr, Fe and Co too low in energy beside many of their compounds, so one that has been made can seem unstable, most of all where that element is among its competing phases.", "r²SCAN can give a metal moments that are too large, or that the real one lacks, and can choose the wrong order."], "structure": {"cell": {"a": 5.927, "b": 3.556, "c": 6.695, "beta": 90.91}, "sites": [["Ti", "1a", 0, 0, 0], ["Ti", "1a", 0.4965, 0, 0.8488], ["Ti", "1b", 0.5402, 0.5, 0.4911], ["Co", "1a", 0.3801, 0, 0.2331], ["Co", "1a", 0.8781, 0, 0.6079], ["Co", "1b", 0.0581, 0.5, 0.3414], ["Co", "1b", 0.1638, 0.5, 0.7319], ["Co", "1b", 0.6711, 0.5, 0.1139], ["P", "1a", 0.2413, 0, 0.5424], ["P", "1a", 0.7581, 0, 0.2975], ["P", "1b", 0.2923, 0.5, 0.0559], ["P", "1b", 0.7913, 0.5, 0.795]], "relaxed_in": "r²SCAN", "starting_structure": "a guess, made by putting other elements into another crystal's structure, and relaxing or resizing it with learned potentials"}, "values": {"filled_shells": {"Ti 3d": {"electrons_per_atom": 3.1, "centre_eV": -2.57, "lower_mark_eV": -6.9, "upper_mark_eV": -0.4}, "Co 3d": {"electrons_per_atom": 7.9, "centre_eV": -2.34, "lower_mark_eV": -4.9, "upper_mark_eV": -0.8}, "P 3p": {"electrons_per_atom": 3.8, "centre_eV": -5.37, "lower_mark_eV": -7.3, "upper_mark_eV": -2.6}}, "states_at_the_fermi_level_per_eV_per_atom": 0.36, "mean_states_per_eV_per_atom_in_ranges_from_the_fermi_level": {"−1.5 to 0 eV": 0.87, "−0.3 to 0 eV": 0.51, "0 to 0.3 eV": 0.27, "0 to 1.5 eV": 0.68}, "shares_at_the_fermi_level_percent": {"Co 3d": 48, "Ti 3d": 39, "P 3p": 8, "the rest": 5}, "states_at_the_fermi_level_per_eV_per_atom_of_its_element": {"Ti 3d": 0.56, "Co 3d": 0.42, "P 3p": 0.091}}, "ground_state": {"method": "r²SCAN", "program": "our DFT code", "energy_above_hull_meV_per_atom": 37, "magnetic_order": "ferromagnetic"}, "notes_on_the_results": {"notes": ["Within 1.5 eV of the Fermi level the density of states, per eV and atom and averaged over about 0.1 eV, is highest (1.19) at −1.30 eV. Within 1.5 eV of the Fermi level it is lowest (0.26) at +0.20 eV."]}, "run_times": {"this_property": ["Our DFT code, r²SCAN single point with density of states (12 atoms, 360 k-points, 1,980-point k-mesh for the density of states, spin-polarised): 4.0 min on 16 vCPUs (AMD EPYC)."]}}